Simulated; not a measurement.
{"formula": "K2Mn(SO4)2·2H2O", "space_group": "P-1", "property": "relaxed structure and ground state", "method": {"name": "LDA", "program": "dft", "in_general": "The crystal is relaxed with density functional theory in a plane-wave PAW code, using LDA, the local density approximation, with spin. DFT starts from a learned potential's guess (PET-MAD or PET-OMat) where that lies near the starting structure, and from the starting structure too where the guess goes far. A few collinear magnetic orders are tried wherever a moment survives, and the relaxation keeps the starting symmetry unless such an order lowers it. All this is at 0 K, for perfectly ordered crystals, without zero-point energy, spin–orbit coupling, a Hubbard U or long-range dispersion forces.", "caveats": ["Its PAW files were made for PBE, and in tests two programs' LDA formation energies typically differed by 0.01 eV per atom, and by 0.02 in oxides."]}, "values": {"volume_Å3_per_atom": 10.98, "density_g_per_cm3": 2.87, "formation_energy_eV_per_atom": -1.743, "band_gap_eV": 1.97, "least_direct_gap_eV": 1.97, "magnetic_order": "antiferromagnetic", "net_spin_moment_μB_per_formula_unit": 0.0, "largest_atomic_spin_moment_μB": 4.04}, "structure": {"cell": {"a": 6.337, "b": 7.129, "c": 10.51, "alpha": 72.38, "beta": 74.46, "gamma": 69.75}, "sites": [["K", "2i", 0.2052, 0.2456, 0.0989], ["K", "2i", 0.2674, 0.7364, 0.4301], ["Mn", "2i", 0.2465, 0.037, 0.7499], ["H", "2i", 0.1571, 0.4386, 0.7085], ["H", "2i", 0.2579, 0.659, 0.8663], ["H", "2i", 0.3705, 0.6801, 0.7064], ["H", "2i", 0.3707, 0.3391, 0.7927], ["S", "2i", 0.2617, 0.7715, 0.0749], ["S", "2i", 0.2642, 0.2318, 0.4117], ["O", "2i", 0.0612, 0.3781, 0.3592], ["O", "2i", 0.1149, 0.8673, 0.1886], ["O", "2i", 0.1469, 0.6519, 0.0394], ["O", "2i", 0.1905, 0.1079, 0.548], ["O", "2i", 0.2312, 0.7357, 0.7728], ["O", "2i", 0.2948, 0.3199, 0.7265], ["O", "2i", 0.3091, 0.9386, 0.9553], ["O", "2i", 0.3886, 0.0885, 0.3198], ["O", "2i", 0.4197, 0.3405, 0.4195], ["O", "2i", 0.4808, 0.6376, 0.1162]], "relaxed_in": "LDA", "starting_structure": "a measured one from the Crystallography Open Database", "before_relaxation": {"space_group": "P-1", "cell": {"a": 6.574, "b": 7.332, "c": 10.7, "alpha": 72.89, "beta": 73.91, "gamma": 69.77}, "sites": [["K", "2i", 0.2094, 0.2512, 0.0997], ["K", "2i", 0.265, 0.734, 0.4267], ["Mn", "2i", 0.2475, 0.0274, 0.7495], ["H", "2i", 0.181, 0.409, 0.7205], ["H", "2i", 0.271, 0.668, 0.841], ["H", "2i", 0.335, 0.685, 0.718], ["H", "2i", 0.337, 0.327, 0.7836], ["S", "2i", 0.254, 0.7761, 0.0755], ["S", "2i", 0.2665, 0.2269, 0.4162], ["O", "2i", 0.0743, 0.3671, 0.363], ["O", "2i", 0.1087, 0.8808, 0.1824], ["O", "2i", 0.1417, 0.6583, 0.0441], ["O", "2i", 0.1894, 0.1053, 0.5476], ["O", "2i", 0.238, 0.7229, 0.7717], ["O", "2i", 0.2877, 0.3141, 0.7306], ["O", "2i", 0.3091, 0.9291, 0.9554], ["O", "2i", 0.3931, 0.089, 0.3244], ["O", "2i", 0.412, 0.3316, 0.4296], ["O", "2i", 0.4595, 0.6484, 0.1208]]}}, "measured": ["Measured at an unlisted temperature: a = 6.574 Å, b = 7.332 Å, c = 10.700 Å, α = 72.89°, β = 73.91° and γ = 69.77° (Zeitschrift für Kristallographie 217, 242, 2002; COD 8103745). The relaxed volume is 8.0% smaller. In the measured cell, the relaxed fractional coordinates put every atom but H within 0.14 Å of its measured place, and every H within 0.32 Å. A measured place of H is often rough, above all where it was found with X-rays, which hardly see H and put it too near the atom that it is bonded to."], "notes_on_the_results": {"notes": ["Relaxed K₂Mn(SO₄)₂·2H₂O: space group P-1, 38 atoms in the primitive cell, 10.98 Å³ per atom, 2.87 g/cm³", "Neighbours: K1 has 9 O at 2.64 to 2.97 Å. K2 has 8 O at 2.67 to 3.09 Å [1 more O at 3.40 Å]. Mn has 6 O at 2.08 to 2.18 Å [MnO₆ octahedron, angles 85 to 96°]. H1, H3 and H4 have 1 O at 1.00 to 1.01 Å, and face 1 O at 1.59 to 1.69 Å (O–H···O 164 to 173°). H2 has 1 O at 1.00 Å, and faces 1 O at 1.76 Å (O–H···O 143°). S1 and S2 have 4 O at 1.47 to 1.49 Å. O1, O3 and O9 have 1 S at 1.47 to 1.48 Å and 2 K at 2.67 to 2.97 Å. O2, O7 and O8 have 1 S at 1.49 Å, 1 Mn at 2.13 to 2.18 Å (S–O–Mn 131 to 134°) and 2 K at 2.64 to 2.87 Å. O4 has 1 S at 1.49 Å, 1 Mn at 2.12 Å (S–O–Mn 139°) and 2 K at 2.70 and 3.09 Å. O5 and O6 have 2 H at 1.00 to 1.01 Å (108 to 111° apart), 1 Mn at 2.08 to 2.12 Å and 1 K at 2.71 to 2.78 Å. O10 has 1 S at 1.48 Å and 1 K at 2.71 Å. The shortest K–S distance is 3.30 Å, K–Mn 3.76 Å and K–K 3.83 Å.", "DFT ends in this structure both from the starting structure and from a learned potential's guess.", "Formation energy: −1.743 eV per atom, from bcc K (space group Im-3m), α-Mn (space group I-43m), H₂ molecules, orthorhombic S₈ (space group Fddd) and O₂ molecules.", "Magnetism: antiferromagnetic, with no net moment. Spins are opposed in all of the Mn–Mn pairs at 5.32 Å and in all at 5.45 Å. The spins form alternating (1 1 −1) layers, 4.0 Å apart. The moments within atomic spheres, whose radii are about 0.4 of each atom's shortest bond and so grow with it, are Mn ±4.04 μB.", "This is the lowest state found from 16 collinear starts. On the structure relaxed from parallel spins, rougher runs with fewer k-points give the states these energies in meV per Mn, by the share of Mn–Mn pairs that are opposed: this order (all at 5.32 Å, all at 5.45 Å, all at 6.34 Å and all at 7.13 Å), −9.2; all at 5.32 Å, all at 5.45 Å, none at 6.34 Å and all at 7.13 Å, −9.2; all at 5.32 Å, all at 5.45 Å, none at 6.34 Å and none at 7.13 Å, −8.8; all at 5.32 Å, all at 5.45 Å, all at 6.34 Å and none at 7.13 Å, −8.7; parallel, 0. With the full k-points, and relaxed only where that promised a gain, this state lies 9.2 meV per Mn below parallel spins. Relaxing this order promised next to no gain, so its structure is the one to which the parallel start relaxed. The list leaves out further states, from −5.1 up.", "Band gap (LDA): 1.97 eV, direct. That is in the zone of the magnetic cell, which is twice as large as the crystal's primitive cell and folds its bands."]}, "run_times": {"this_calculation": ["The learned potential PET-OMat, first guess at the structure, which DFT may not use (38 atoms): 15 s on 4 vCPUs (Intel Xeon).", "LDA single point, 27 runs (spin-polarised): from 5 s (38 atoms, 18 k-points, light settings) to 87 s (76 atoms, 60 k-points) on 16 vCPUs, summing to 8.4 min.", "LDA relaxation, 2 runs (38 atoms, spin-polarised, 8 steps): 15 s (24 k-points) and 23 s (18 k-points) on 16 vCPUs (AMD EPYC).", "LDA single point with band energies, 2 runs (76 atoms, 60 k-points, spin-polarised): 55 s (bands at 14 k-points) and 3.9 min (bands at 83 k-points) on 16 vCPUs.", "Together these used 3.7 vCPU-hours."]}}